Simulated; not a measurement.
{"formula": "Tl3AsS4", "space_group": "Pnma", "property": "effective masses", "method": {"name": "r²SCAN+rVV10 without spin–orbit coupling or phonons, as the bare bands' conductivity masses, averaged over each edge's carriers at 300 K", "program": "The DFT code and BoltzTraP2 26.3.1", "known_error": "In our tests against HSE06 with spin–orbit coupling, r²SCAN's mean masses were 8% off for the electrons of 12 semiconductors and 13% off for the holes of nine, which were mostly too light."}, "notes": ["A carrier's mass is the harmonic mean over directions.", "The distance to the next band is the least at one k-point, among the states within 0.1 eV of the edge.", "Spin–orbit coupling on its heavy atoms can change the masses markedly.", "Spin–orbit coupling splits a degenerate valence top, and can make the holes' density-of-states mass lighter.", "Coordinates of k are in the reciprocal axes of the conventional cell.", "The remaining notes are on the crystal's structure and ground state.", "The gap in r²SCAN+rVV10 is typically 20 to 30% too narrow, by our tests."], "values": {"electron_mass_mₑ": 1.5, "electron_masses_by_direction_mₑ": {"along c": 1.1, "along a": 1.6, "along b": 1.9}, "electron_density_of_states_mass_mₑ": 3.1, "effective_density_of_conduction_states_at_300_K_per_cm3": 1.4e+20, "conduction_bottom_at": "near k = (0, 0, 0.17)", "distance_to_the_next_conduction_band_eV": 0.0, "hole_mass_mₑ": 0.89, "hole_masses_by_direction_mₑ": {"along b": 0.51, "along a": 0.88, "along c": 3.5}, "hole_density_of_states_mass_mₑ": 1.8, "effective_density_of_valence_states_at_300_K_per_cm3": 6e+19, "valence_top_at": "zone-boundary point k = (0, 0, 0.5)", "distance_to_the_next_valence_band_eV": 0.0}, "structure": {"cell": {"a": 8.889, "b": 10.781, "c": 9.083}, "sites": [["Tl", "4c", 0.1121, 0.25, 0.1098], ["Tl", "8d", 0.0633, 0.5485, 0.3045], ["As", "4c", 0.2187, 0.25, 0.5271], ["S", "4c", 0.1936, 0.25, 0.7674], ["S", "4c", 0.494, 0.25, 0.0674], ["S", "8d", 0.1565, 0.5854, 0.9644]], "relaxed_in": "r²SCAN+rVV10", "starting_structure": "a measured one from the Crystallography Open Database"}, "ground_state": {"method": "r²SCAN+rVV10", "program": "dft", "energy_above_hull_meV_per_atom": 0, "magnetic_order": "none"}, "notes_on_the_results": {"notes": ["Two bands meet at the valence top, to within 5 meV."]}, "run_times": {"this_property": ["r²SCAN+rVV10 single point with band energies, 7 runs (32 atoms, 3×3×3 k-mesh): from 9 s (bands at 1 k-point) to 2.2 min (bands at 320 k-points) on 16 vCPUs (AMD EPYC), summing to 7.7 min.", "BoltzTraP2, band interpolation and Boltzmann transport (32 atoms, 10 bands, 443 irreducible k-points): 6 s on 4 vCPUs (Intel Xeon).", "Together these used 2.1 vCPU-hours."]}}